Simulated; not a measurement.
{"formula": "ScMoCr4", "space_group": "F-43m", "property": "magnetic ground state among collinear orders", "method": {"name": "r²SCAN", "program": "dft", "known_error": "On metals of V to Ni other than oxides and halides in our tests, it told rightly whether a magnet has a net moment or is an antiferromagnet in 82 of 96, made strong magnets' net moments 14% too large on average, and gave moments to 13 of 22 that have no magnetic order. Its competing phases and elements may have used any of our builds. Put on one zero, their energies agreed within 0.13 meV per atom in nine of ten, but about one magnetic run in fifty ended in another state."}, "notes": ["r²SCAN puts the magnetic metals Cr, Fe and Co too low in energy beside many of their compounds, so one that has been made can seem unstable, most of all where that element is among its competing phases."], "structure": {"cell": {"a": 6.891}, "sites": [["Sc", "4a", 0, 0, 0], ["Mo", "4c", 0.25, 0.25, 0.25], ["Cr", "16e", 0.6247, 0.6247, 0.6247]], "relaxed_in": "r²SCAN", "starting_structure": "a calculated one from the Alexandria database"}, "values": {"magnetic_order": "none", "kind_of_order_is_decided_in_this_method": true, "net_moment_μB_per_formula_unit": 0.0}, "ground_state": {"method": "r²SCAN", "program": "dft", "energy_above_hull_meV_per_atom": 254}, "notes_on_the_results": {"notes": ["No lower state came from starting with parallel or opposed spins."]}}